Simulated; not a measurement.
{"formula": "Na3YU2Te6", "space_group": "C2/m", "property": "Bader charges", "method": {"name": "r²SCAN+rVV10, with Bader's analysis of the density", "program": "our DFT code", "known_error": "In our tests on over 100 crystals, our DFT code's and VASP's mean charges of an element differed by 0.01 e in the median, and by about 0.3 e at most, in perchlorates, where our DFT code's match a calculation with all the electrons."}, "notes": ["A Bader charge is not an oxidation state: in a salt it's usually smaller, and in an alloy it also counts how the atoms share the space.", "Our own script averages the atoms' charges, and gives any maximum of the density on a bond between two like atoms of a non-metal or metalloid to those atoms.", "The values leave out spin–orbit coupling.", "The remaining notes are on the crystal's structure and ground state.", "A partly filled 5f shell has several states in r²SCAN, and a calculation can end in one that is up to 0.1 eV per atom above the lowest, with another gap and another ranking of the magnetic orders.", "The ground state's moments on uranium are the spins alone, without the orbital moments that spin–orbit coupling brings. The real moments on uranium, and their order, may be quite different, or they may vanish.", "The ground state's band edges weren't searched for again with spin–orbit coupling, so its gap with that may be too wide. The ground state's two gaps alone don't show whether spin–orbit coupling has inverted the bands.", "With spin–orbit coupling a gap in r²SCAN+rVV10 is usually too narrow, unless the bands are inverted, so it needn't be nearer the real one than the gap without.", "r²SCAN+rVV10 can choose the wrong magnetic order, or give one to a crystal that really has none."], "caution": "The crystal's structure or ground state is in some doubt; see the notes after the results.", "structure": {"cell": {"a": 7.763, "b": 13.448, "c": 7.874, "beta": 109.2}, "sites": [["Na", "2a", 0, 0, 0], ["Na", "4g", 0, 0.3316, 0], ["Y", "2d", 0, 0.5, 0.5], ["U", "4h", 0, 0.1666, 0.5], ["Te", "4i", 0.2542, 0, 0.7406], ["Te", "8j", 0.2435, 0.3369, 0.7411]], "relaxed_in": "r²SCAN+rVV10", "starting_structure": "a calculated one from the Alexandria database"}, "values": {"mean_charges_e": {"Na": 0.86, "Y": 1.86, "U": 1.71, "Te": -1.31}, "mean_basin_volumes_Å3": {"Na": 10.1, "Y": 16.7, "U": 24.4, "Te": 48.7}}, "ground_state": {"method": "r²SCAN+rVV10", "program": "our DFT code", "energy_above_hull_meV_per_atom": 2, "magnetic_order": "antiferromagnetic"}, "notes_on_the_results": {"notes": ["The remaining notes are on the crystal's structure and ground state.", "In r²SCAN+rVV10, a gap as narrow as this crystal's is often half the real one, or less."]}, "run_times": {"this_property": ["Our DFT code, r²SCAN+rVV10 single point with Bader charges, with its SCF unconverged (24 atoms, 64 k-points, spin-polarised): 22 min on 16 vCPUs (Intel Xeon).", "Our DFT code, r²SCAN+rVV10 single point with Bader charges (24 atoms, 64 k-points, spin-polarised): 24 min on 32 vCPUs (Intel Xeon).", "Together these used 19 vCPU-hours."]}}